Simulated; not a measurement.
{"formula": "Cs3VBr7", "space_group": "P4/mbm", "property": "electric field gradients and quadrupole couplings", "method": {"name": "r²SCAN+U+rVV10 (U = 1 eV on V)", "program": "dft", "known_error": "In our tests on 74 crystals, none a known magnet or with a U, 83 quadrupole couplings lay typically 10% from the measured ones, but small ones can be far off, and in four salts with nearly degenerate d orbitals Fe's Mössbauer splittings were mostly 1.6 to 3 times too large."}, "notes": ["The gradients are for atoms at rest. Vzz is the tensor's principal value of largest size. A coupling is the size of eQVzz/h, for the isotope's tabulated quadrupole moment Q (Stone, IAEA, INDC(NDS)-0833, 2021). A site's number counts its element's sites in the structure's order.", "The gradients are those of the magnetic state, whose order, uneven filling of the orbitals or slight distortion can give a site a gradient or an asymmetry that the structure's symmetry forbids. Where it makes a site's atoms differ, the largest is given. An NQR line leaves out the hyperfine field of that order, which would split it.", "The remaining notes are on the crystal's structure and ground state.", "In our tests on five chlorides and bromides, the gap in r²SCAN with a U was up to 1.5 eV too narrow.", "r²SCAN+U+rVV10 can choose the wrong magnetic order, or give one to a crystal that really has none.", "A U can give moments to a compound with one d electron that really has none, as it does the metal SrVO₃, and VO₂, whose ions really pair."], "caution": "The crystal's structure or ground state is in some doubt; see the notes after the results.", "structure": {"cell": {"a": 10.388, "c": 7.403}, "sites": [["Cs", "2a", 0, 0, 0], ["Cs", "4h", 0.1766, 0.6766, 0.5], ["V", "2d", 0, 0.5, 0], ["Br", "2b", 0, 0, 0.5], ["Br", "4g", 0.1694, 0.6694, 0], ["Br", "8k", 0.381, 0.881, 0.2363]], "relaxed_in": "r²SCAN+U+rVV10 (U = 1 eV on V)", "starting_structure": "a calculated one from the Alexandria database"}, "values": {"sites": {"Cs1": {"Vzz_1e21_V_per_m2": -5.3, "asymmetry": 0.0, "isotope": "133Cs", "quadrupole_coupling_size_MHz": 0.44, "highest_NQR_line_MHz": 0.094}, "Cs2": {"Vzz_1e21_V_per_m2": 1.33, "asymmetry": 0.06, "isotope": "133Cs", "quadrupole_coupling_size_MHz": 0.11, "highest_NQR_line_MHz": 0.024}, "V": {"Vzz_1e21_V_per_m2": 9.51, "asymmetry": 0.03, "isotope": "51V", "quadrupole_coupling_size_MHz": 12.0, "highest_NQR_line_MHz": 2.56}, "Br1": {"Vzz_1e21_V_per_m2": 0.24, "asymmetry": 0.0, "Vzz_axis": "along c (towards a neighbouring Cs)", "isotope": "79Br", "quadrupole_coupling_size_MHz": 1.8, "highest_NQR_line_MHz": 0.9}, "Br2": {"Vzz_1e21_V_per_m2": 25.3, "asymmetry": 0.38, "Vzz_axis": "at right angles to c (towards a neighbouring V)", "isotope": "79Br", "quadrupole_coupling_size_MHz": 189, "highest_NQR_line_MHz": 96.9}, "Br3": {"Vzz_1e21_V_per_m2": 25.5, "asymmetry": 0.13, "Vzz_axis": "towards a neighbouring V", "isotope": "79Br", "quadrupole_coupling_size_MHz": 191, "highest_NQR_line_MHz": 95.6}}}, "ground_state": {"method": "r²SCAN+U+rVV10", "program": "dft", "energy_above_hull_meV_per_atom": 48, "magnetic_order": "ferromagnetic", "kind_of_order_is_decided_in_this_method": false}, "notes_on_the_results": {"notes": ["By Löwdin's projections, Br1's p orbital along the axis of Vzz holds 1.83 electrons, and the two across it 1.84 each on average; Br2's p orbital along the axis of Vzz holds 1.65 electrons, and the two across it 1.85 each on average; Br3's p orbital along the axis of Vzz holds 1.64 electrons, and the two across it 1.84 each on average. These counts move charge from anions to cations, so they compare only between sites with like neighbours, and to about 0.03 electron. In our tests such counts followed large changes of a gradient, but not always those of about 10%.", "The remaining notes are on the crystal's structure and ground state.", "The magnetic order is undecided, since the lowest states are too close to rank with confidence. The spins lie 7.3 Å or more apart and hardly couple, so they would be paramagnetic at all but the lowest temperatures.", "The gap depends on the order: in r²SCAN+U+rVV10 and on the same k-points, another state, with opposed spins and no net moment, has a gap that is 0.23 eV wider.", "The electrons with a U may settle in several states, and this is the lowest that a search found in this cell."]}, "run_times": {"this_property": ["r²SCAN+U+rVV10 single point with electric field gradients (22 atoms, 72 k-points, spin-polarised): 38 s on 16 vCPUs (AMD EPYC).", "r²SCAN+U+rVV10 single point (22 atoms, 72 k-points, spin-polarised): 54 s on 16 vCPUs (Intel Xeon).", "Together these used 25 vCPU-minutes."]}}